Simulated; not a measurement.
{"formula": "Co5Ru", "space_group": "Amm2", "property": "plasma frequency and Fermi velocity", "method": {"name": "r²SCAN", "program": "The DFT code and BoltzTraP2 26.3.1", "known_error": "In our tests on 28 metals, its plasma frequencies missed the measured ones by 13% in the median and were mostly too high, most of all in the magnets Fe and FeSn, at 1.7 and 2.6 times the measured."}, "notes": ["BoltzTraP2 interpolated the bands from 3528 irreducible k-points. The sums over the Fermi surface are at 300 K, without spin–orbit coupling. The plasma frequency is Drude's, unscreened. All electrons are taken to have one mean free path λ, which isn't calculated. Correlations that make electrons heavier are left out.", "These are the figures of the magnetic order that is given, and can change much with that order.", "The remaining notes are on the crystal's structure and ground state.", "r²SCAN puts the magnetic metals Cr, Fe and Co too low in energy beside many of their compounds, so one that has been made can seem unstable, most of all where that element is among its competing phases.", "r²SCAN can give a metal moments that are too large, or that the real one lacks, and can choose the wrong order."], "values": {"plasma_frequency_eV": 5.01, "rms_fermi_velocity_1e5_m_per_s": 3.71, "resistivity_times_mean_free_path_1e-16_ohm_m2": 8.57, "lowest_plasma_frequency_eV": 4.49, "highest_plasma_frequency_eV": 5.81, "resistivity_times_mean_free_path_along_best_axis_1e-16_ohm_m2": 6.94, "resistivity_times_mean_free_path_along_worst_axis_1e-16_ohm_m2": 11.3, "spin_polarisation_of_current_percent": 34}, "structure": {"cell": {"a": 4.102, "b": 2.52, "c": 13.073}, "sites": [["Co", "2a", 0, 0, 0], ["Co", "2a", 0, 0, 0.3261], ["Co", "2a", 0, 0, 0.6616], ["Co", "2b", 0.5, 0, 0.1156], ["Co", "2b", 0.5, 0, 0.7723], ["Ru", "2b", 0.5, 0, 0.4436]], "relaxed_in": "r²SCAN", "starting_structure": "a calculated one from the Alexandria database"}, "ground_state": {"method": "r²SCAN", "program": "dft", "energy_above_hull_meV_per_atom": 125, "magnetic_order": "ferromagnetic"}, "notes_on_the_results": {"notes": ["The plasma frequency is 5.81 eV along b, 4.63 along c and 4.49 along a, with a root mean square of 5.01.", "The resistivity times λ is 6.94 × 10⁻¹⁶ Ω m² along b, 8.50 along a and 11.3 along c, with a harmonic mean of 8.57.", "The mean plasma frequency is 4.09 eV for the majority spin and 2.89 eV for the minority spin, which add in squares. In these sums the two spins have 0.21 and 0.58 states per eV and atom, with root-mean-square velocities of 5.92 and 2.49 × 10⁵ m/s. With one relaxation time, the current's spin polarisation is 34%, in favour of the majority spin."]}, "run_times": {"this_property": ["r²SCAN single point with band energies, 15 runs (6 atoms, 1,280 k-points, spin-polarised): from 24 s (bands at 404 k-points) to 71 s (bands at 504 k-points) on 16 vCPUs, summing to 9.9 min.", "BoltzTraP2, band interpolation and Boltzmann transport, 3 runs (6 atoms, 18 bands): from 31 s (190 irreducible k-points) to 38 s (1,210 irreducible k-points) on 4 vCPUs (AMD EPYC), summing to 1.7 min.", "BoltzTraP2, band interpolation and Boltzmann transport (6 atoms, 18 bands, 3,528 irreducible k-points): 59 s on 32 vCPUs (Intel Xeon).", "Together these used 3.3 vCPU-hours."]}}